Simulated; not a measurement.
{"formula": "La2Cu2Al", "space_group": "C2/c", "property": "Bader charges", "method": {"name": "r²SCAN, with Bader's analysis of the density", "program": "our DFT code", "known_error": "In our tests on over 100 crystals, our DFT code's and VASP's mean charges of an element differed by 0.01 e in the median, and by about 0.3 e at most, in perchlorates, where our DFT code's match a calculation with all the electrons."}, "notes": ["A Bader charge is not an oxidation state: in a salt it's usually smaller, and in an alloy it also counts how the atoms share the space.", "Our own script averages the atoms' charges, and gives any maximum of the density on a bond between two like atoms of a non-metal or metalloid to those atoms.", "Electrons between the atoms, as in an electride, count as an atom's unless the density has a maximum there."], "structure": {"cell": {"a": 9.94, "b": 5.732, "c": 8.211, "beta": 105.33}, "sites": [["La", "8f", 0.1476, 0.1557, 0.1508], ["Cu", "8f", 0.1365, 0.3627, 0.4975], ["Al", "4e", 0, 0.6449, 0.25]], "relaxed_in": "r²SCAN", "starting_structure": "a calculated one from the Alexandria database"}, "values": {"mean_charges_e": {"La": 1.2, "Cu": -1.04, "Al": -0.31}, "mean_basin_volumes_Å3": {"La": 24.2, "Cu": 21.0, "Al": 22.4}}, "ground_state": {"method": "r²SCAN", "program": "our DFT code", "energy_above_hull_meV_per_atom": 17, "magnetic_order": "none"}, "notes_on_the_results": {"notes": ["The remaining notes are on the crystal's structure and ground state.", "Another structure of this formula, one from Alexandria in space group Immm, lies 7 meV per atom below the crystal."]}, "run_times": {"this_property": ["Our DFT code, r²SCAN single point with Bader charges (10 atoms, 405 k-points): 17 s on 16 vCPUs (AMD EPYC)."]}}